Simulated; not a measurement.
{"formula": "BaNi4P2", "space_group": "R-3m", "property": "optical response and colour of a metal", "method": {"name": "r²SCAN", "program": "dft", "known_error": "In our tests on 21 metals, its reflectance near 633 nm missed the measured one by 4 percentage points in the median, but by 19 to 28 in copper, TiN and AuAl₂, and in an earlier test by 38 in VN."}, "notes": ["The spectrum is that of independent particles, without local fields or spin–orbit coupling. The free electrons' damping isn't calculated, but taken as 0.1 eV. The transitions between bands are smeared by 0.1 eV, and their lifetimes, which would smooth peaks and dips, are left out.", "A reflectance is a flat surface's at normal incidence, and the colour is that of its mirror reflection in daylight. They and ε are means over polarisations. The film is free-standing and has that mean ε, and the sunlight is AM1.5G. The sphere is far smaller than the wavelength, and a value for a range is a mean over photon energy. The dip is the lowest clear local minimum from 390 to 750 nm, and its place is only rough.", "The lowest plasmon is taken as the first energy at which ε₁ rises through zero with an ε₂ under 2, or under 5 if that zero is sharp. The strongest peak of energy loss can lie far higher. Over 8 eV ε₁ often grazes zero, so the plasmon can be many eV wide, and another zero could have counted. Its energy hasn't been tested against measurement."], "values": {"unscreened_plasma_energy_of_free_electrons_eV": 4.18, "least_unscreened_plasma_energy_over_polarisations_eV": 2.64, "polarisation_of_plasmon_and_onset": "across c", "lowest_plasmon_eV": 13.04, "interband_onset_eV": null, "reflectance_percent": {"450 nm": 38, "550 nm": 46, "633 nm": 55, "650 nm": 55}, "permittivity_at_633_nm": {"ε1": -3.1, "ε2": 12}, "dip_in_reflectance": {"wavelength_nm": 450, "reflectance_percent": 38}, "interband_ε2": {"0.5 eV": 41, "0.75 eV": 21, "1 eV": 21, "1.25 eV": 16, "1.5 eV": 15, "2 eV": 11, "3 eV": 8.9, "5 eV": 5.8}, "plasmonic_quality_−ε1/ε2_at_633_nm": 0.25, "colour_CIELAB": {"L*": 74, "a*": 6, "b*": 9, "C*": 11}, "sunlight_absorbed_by_an_opaque_piece_percent": 44, "daylight_through_a_10_nm_film_percent": 41, "width_of_hyperbolic_range_eV": 0.0, "absorption_of_a_small_sphere_in_water_um2_per_um3": {"400 to 700 nm": 25, "700 to 1350 nm": 6.6}, "mean_interband_ε2_from_800_to_2500_nm": 20}, "structure": {"cell": {"a": 3.898, "c": 24.284}, "sites": [["Ba", "3a", 0, 0, 0], ["Ni", "6c", 0, 0, 0.1447], ["Ni", "6c", 0, 0, 0.444], ["P", "6c", 0, 0, 0.2357]], "relaxed_in": "r²SCAN", "starting_structure": "a calculated one from the Alexandria database"}, "ground_state": {"method": "r²SCAN", "program": "dft", "energy_above_hull_meV_per_atom": 101, "magnetic_order": "none"}, "notes_on_the_results": {"notes": ["The free electrons' plasma energy is 4.18 eV (4.8 across c and 2.6 along c). The plasmon is given for light polarised across c, where the crystal conducts best. That polarisation's ε₁ first rises through zero at 2.67 eV, but with an ε₂ of 8.2 that is too damped to count as a plasmon. The lowest zero that is sharp, or has little loss, is the plasmon at 13.04 eV.", "Up to 8 eV, the mean ε₂ of the transitions between bands has a local peak of 7.0 at 5.4 eV. For light polarised across c, the ε₂ of the transitions between bands is already over 1 at 0.3 eV, the lowest energy that is looked at, so no onset is given. A clear window, in which it stays under 1 just above the plasmon, is looked for only where the plasmon lies under 5 eV.", "At 633 nm, by axis, ε is −6.5 + 10i across c and 3.8 + 15i along c. Depending on the polarisation, it reflects 59% across c and 46% along c, a contrast of 14 points by the unrounded values.", "The absorption of a small sphere of it in water has no strong, clear peak between 0.5 and 5 eV. The sphere's plasmon needs ε₁ near −3.5 and a small ε₂.", "From 0.64 eV to 2.66 eV, ε₁ is negative for one polarisation and positive for another, and that is the widest of several such stretches. But to count as hyperbolic it has to be larger in size than ε₂ in both, and no such range is 0.05 eV wide. Within that stretch it comes nearest at 1.20 eV, where ε is −20 + 20i across c and 10 + 14i along c."]}, "run_times": {"this_property": ["r²SCAN single point with independent-particle optics (7 atoms, 722 k-points, 361-point k-mesh for the optics, 106 bands, k·p interpolation between the k-points): 97 s on 4 vCPUs (Intel Xeon)."]}}